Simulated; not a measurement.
{"formula": "AgCu2AsS4", "space_group": "I-42m", "property": "band gap", "method": {"name": "HSE06, without phonons or spin–orbit coupling, but for the values that name the coupling", "program": "dft", "known_error": "In our tests on 80 compounds of Cu or Ag, HSE06 missed the measured gap by 0.35 eV on average, and was usually too narrow."}, "structure": {"cell": {"a": 5.531, "c": 10.167}, "sites": [["Ag", "2a", 0, 0, 0], ["Cu", "4d", 0, 0.5, 0.25], ["As", "2b", 0, 0, 0.5], ["S", "8i", 0.2264, 0.2264, 0.3661]], "relaxed_in": "r²SCAN", "starting_structure": "a calculated one from the Alexandria database"}, "values": {"band_gap_eV": 1.21, "gap_type": "direct", "valence_top_at": "Γ", "conduction_bottom_at": "Γ", "least_direct_gap_eV": 1.21, "band_gap_with_spin_orbit_eV": 1.2}, "ground_state": {"method": "r²SCAN", "program": "dft", "energy_above_hull_meV_per_atom": 21, "band_gap_eV": 0.41, "magnetic_order": "none"}, "notes_on_the_results": {"notes": ["The gap with spin–orbit coupling is HSE06's, less the 0.01 eV that the coupling takes from the gap in r²SCAN on this structure."]}, "run_times": {"this_property": ["HSE06 single point with band energies (8 atoms, 5×5×5 k-mesh, bands at 1 k-point): 29 s on 16 vCPUs (AMD EPYC).", "r²SCAN+SOC single point with band energies (8 atoms, 5×5×5 k-mesh, with a search for the band edges): 72 s on 16 vCPUs (AMD EPYC).", "Together these used 27 vCPU-minutes.", "Of these, the runs added for a study of the band edges with spin–orbit coupling used 19 vCPU-minutes."]}}